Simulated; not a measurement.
{"formula": "La2AgPdO6", "space_group": "P-1", "property": "electric field gradients and quadrupole couplings", "method": {"name": "r²SCAN", "program": "dft", "known_error": "In our tests on 74 crystals, none a known magnet or with a U, 83 quadrupole couplings lay typically 10% from the measured ones, but small ones can be far off, and in four salts with nearly degenerate d orbitals Fe's Mössbauer splittings were mostly 1.6 to 3 times too large."}, "notes": ["The gradients are for atoms at rest. Vzz is the tensor's principal value of largest size. A coupling is the size of eQVzz/h, for the isotope's tabulated quadrupole moment Q (Stone, IAEA, INDC(NDS)-0833, 2021). A site's number counts its element's sites in the structure's order.", "The gradients are those of the magnetic state, whose order, uneven filling of the orbitals or slight distortion can give a site a gradient or an asymmetry that the structure's symmetry forbids. Where it makes a site's atoms differ, the largest is given. An NQR line leaves out the hyperfine field of that order, which would split it.", "The remaining notes are on the crystal's structure and ground state.", "r²SCAN can choose the wrong magnetic order, or give one to a crystal that really has none."], "caution": "Some of these results are doubtful; see the notes after them.", "structure": {"cell": {"a": 5.66, "b": 6.126, "c": 7.798, "alpha": 90.19, "beta": 90.59, "gamma": 94.18}, "sites": [["Ag", "1a", 0, 0, 0], ["Ag", "1h", 0.5, 0.5, 0.5], ["La", "2i", 0.0101, 0.4295, 0.2493], ["La", "2i", 0.4717, 0.9262, 0.2505], ["Pd", "1b", 0, 0, 0.5], ["Pd", "1e", 0.5, 0.5, 0], ["O", "2i", 0.1129, 0.9587, 0.7419], ["O", "2i", 0.1565, 0.7225, 0.4406], ["O", "2i", 0.2132, 0.6675, 0.0465], ["O", "2i", 0.3088, 0.1766, 0.4515], ["O", "2i", 0.3262, 0.2074, 0.0583], ["O", "2i", 0.3884, 0.451, 0.757]], "relaxed_in": "r²SCAN", "starting_structure": "a guess, made by putting other elements into another crystal's structure, and relaxing or resizing it with learned potentials"}, "values": {"sites": {"Ag1": {"Vzz_1e21_V_per_m2": -6.79, "asymmetry": 0.35}, "Ag2": {"Vzz_1e21_V_per_m2": -6.69, "asymmetry": 0.65}, "La1": {"Vzz_1e21_V_per_m2": -13.9, "asymmetry": 0.77, "Vzz_axis": "towards a neighbouring O", "isotope": "139La", "quadrupole_coupling_size_MHz": 69.4, "highest_NQR_line_MHz": 13.9}, "La2": {"Vzz_1e21_V_per_m2": -7.79, "asymmetry": 0.1, "Vzz_axis": "at 73° to its shortest bond (to O)", "isotope": "139La", "quadrupole_coupling_size_MHz": 38.8, "highest_NQR_line_MHz": 8.3}, "Pd1": {"Vzz_1e21_V_per_m2": null}, "Pd2": {"Vzz_1e21_V_per_m2": null}, "O1": {"Vzz_1e21_V_per_m2": 11.9, "asymmetry": 0.56, "isotope": "17O", "quadrupole_coupling_size_MHz": 7.38, "highest_NQR_line_MHz": 2.1}, "O2": {"Vzz_1e21_V_per_m2": 12.3, "asymmetry": 0.13, "isotope": "17O", "quadrupole_coupling_size_MHz": 7.61, "highest_NQR_line_MHz": 2.28}, "O3": {"Vzz_1e21_V_per_m2": 12.2, "asymmetry": 0.14, "isotope": "17O", "quadrupole_coupling_size_MHz": 7.58, "highest_NQR_line_MHz": 2.27}, "O4": {"Vzz_1e21_V_per_m2": 12.8, "asymmetry": 0.31, "isotope": "17O", "quadrupole_coupling_size_MHz": 7.93, "highest_NQR_line_MHz": 2.33}, "O5": {"Vzz_1e21_V_per_m2": 12.8, "asymmetry": 0.32, "isotope": "17O", "quadrupole_coupling_size_MHz": 7.91, "highest_NQR_line_MHz": 2.33}, "O6": {"Vzz_1e21_V_per_m2": 12.2, "asymmetry": 0.47, "isotope": "17O", "quadrupole_coupling_size_MHz": 7.55, "highest_NQR_line_MHz": 2.18}}}, "ground_state": {"method": "r²SCAN", "program": "dft", "energy_above_hull_meV_per_atom": 14, "magnetic_order": "ferromagnetic"}, "notes_on_the_results": {"notes": ["In 10²¹ V/m², Vzz comes out as +1.48 (asymmetry 0.52) at Pd1 and −4.85 (asymmetry 0.55) at Pd2. That isn't given as a value, since it's what is left of large parts that cancel, on which our codes have disagreed.", "The remaining notes are on the crystal's structure and ground state.", "The crystal's relaxation began in space group P2_1/c with 20 atoms in the primitive cell, and didn't keep that symmetry.", "Without a U, the gap in r²SCAN of a compound with moments on an open d shell can be several times too narrow."]}, "run_times": {"this_property": ["r²SCAN single point with electric field gradients (40 atoms, 84 k-points, spin-polarised): 2.0 min on 16 vCPUs (AMD EPYC)."]}}